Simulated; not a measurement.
{"formula": "ThO2", "space_group": "Fm-3m", "property": "the formation energy and the cohesive energy", "method": {"name": "the RPA on formation and cohesion, starting from the crystal as relaxed in r²SCAN", "program": "VASP 6.6.1", "as_run": ["VASP calculated the energy by the RPA, with exact exchange, on r²SCAN's orbitals, for the structure that r²SCAN relaxed, and moved no atom."], "by_quantity": ["formation energy: RPA"], "in_general": "Exact exchange plus correlation in the random-phase approximation (RPA), on r²SCAN's orbitals, for the relaxed crystal, its elements and most free atoms, without vibrations. It takes metals and magnets. In our tests it missed 41 measured formation enthalpies by 0.05 eV per atom on average, and r²SCAN by 0.07. Twelve light insulators' cohesive energies were 0.1 to 0.4 eV per atom below the measurements in Goldzak et al. (2022). VASP gives the exchange and correlation energies. In a second check, our DFT code repeats them for the crystal and most elements, but no free atom. Our own scripts combine and extrapolate runs with several cutoffs, k-meshes, boxes and frozen cores.", "caveats": ["The error is judged from the changes with the k-mesh and from tests against a second program. It leaves out the RPA's own error.", "The RPA's orbitals, r²SCAN's and not PBEsol's, were chosen here partly because they matched measured energies and volumes slightly better, in tests that may have included this crystal."]}, "notes": ["VASP calculated the energy by the RPA, with exact exchange, on r²SCAN's orbitals, for the structure that r²SCAN relaxed, and moved no atom.", "The error is judged from the changes with the k-mesh and from tests against a second program. It leaves out the RPA's own error. The calculations went as far as 125 k-points for ThO₂, with reduced cutoffs on the finest mesh."], "caution": "Some of these results are doubtful; see the notes after them.", "structure": {"cell": {"a": 5.602}, "sites": [["Th", "4a", 0, 0, 0], ["O", "8c", 0.25, 0.25, 0.25]], "relaxed_in": "r²SCAN", "starting_structure": "a measured one from the Crystallography Open Database"}, "values": {"formation_energy_by_the_RPA_in_eV_per_atom": -4.03, "cohesive_energy_by_the_RPA_in_eV_per_atom": null}, "notes_on_the_results": {"notes": ["Formation energy by the RPA: −4.03 ± 0.21 eV per atom, from fcc Th (space group Fm-3m) and O₂ molecules, whose energies were found beforehand. VASP has no atomic dataset made for an actinide's empty states, spin–orbit coupling is left out, and the error has a rough allowance for both. In our tests VASP's RPA missed the measured formation enthalpies of seven relaxed compounds of Th, U, Np and Pu by 0.20 eV per atom on average, mostly by binding them too weakly, and r²SCAN by 0.07. Solid Th is as r²SCAN+rVV10 relaxed it.", "r²SCAN itself gives a formation energy of −4.194 eV per atom.", "There is no cohesive energy by the RPA, since this set-up has no energy for a free atom of Th. r²SCAN itself gives a cohesive energy of 8.07 eV per atom."], "on_the_method": {"caveats": ["VASP has no atomic dataset made for an actinide's empty states, spin–orbit coupling is left out, and the error has a rough allowance for both. In our tests VASP's RPA missed the measured formation enthalpies of seven relaxed compounds of Th, U, Np and Pu by 0.20 eV per atom on average, mostly by binding them too weakly, and r²SCAN by 0.07."], "uncertainty_of_the_calculation": {"formation energy": "0.21 eV per atom"}}}, "run_times": {"this_calculation": ["Choice of k-meshes: 1 s on 4 vCPUs (Intel Xeon).", "VASP, r²SCAN ground state, 4 runs (3 atoms): from 20 s (3×3×3 k-mesh) to 39 s (864 k-points) on 16 vCPUs (AMD EPYC), summing to 1.8 min.", "VASP, RPA@r²SCAN total energy with its ground state (3 atoms, 3×3×3 k-mesh, 540 eV cutoff, all bands, 360 eV response cutoff): 2.4 min on 16 vCPUs (AMD EPYC).", "VASP, RPA@r²SCAN total energy at reduced cutoffs with its ground state, 3 runs (3 atoms, 400 eV cutoff, bands to 220 eV, 150 eV response cutoff): from 34 s (3×3×3 k-mesh) to 1.8 min (5×5×5 k-mesh) on 16 vCPUs, summing to 3.4 min.", "Together these used 2.0 vCPU-hours."]}}